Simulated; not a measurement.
{"formula": "La2FeGe3", "space_group": "Fmmm", "property": "magnetic ground state among collinear orders", "method": {"name": "r²SCAN", "program": "dft", "known_error": "On metals of V to Ni other than oxides and halides in our tests, it told rightly whether a magnet has a net moment or is an antiferromagnet in 82 of 96, made strong magnets' net moments 14% too large on average, and gave moments to 13 of 22 that have no magnetic order. Its competing phases and elements may have used any of our builds. Put on one zero, their energies agreed within 0.13 meV per atom in nine of ten, but about one magnetic run in fifty ended in another state."}, "notes": ["The moments are spins alone, and a site's is that within a sphere whose radius is about 0.4 of its atom's shortest bond.", "r²SCAN puts the magnetic metals Cr, Fe and Co too low in energy beside many of their compounds, so one that has been made can seem unstable, most of all where that element is among its competing phases.", "Plain r²SCAN's moments in the antiferromagnetic metals that we tested were about right where the measured ones are large, but 1 to 2 μB too high where those are about 2 μB or less. Plain r²SCAN also gives moments, small or large, to many metals that have no magnetic order."], "caution": "Some of these results are doubtful; see the notes after them.", "values": {"magnetic_order": "antiferromagnetic", "kind_of_order_is_decided_in_this_method": true, "net_moment_μB_per_formula_unit": 0.0, "site_moments_μB": {"Fe": [2.54, -2.54]}, "list_of_orders": [{"order": "the ground state's order (spins opposed in none of the Fe–Fe pairs at 4.91 Å, all at 4.93 Å and all at 5.03 Å)", "energy_meV_per_magnetic_atom": -21}, {"order": "spins opposed in half of the Fe–Fe pairs at 4.91 Å, none at 4.93 Å and half at 5.03 Å", "energy_meV_per_magnetic_atom": -9.1}, {"order": "parallel spins", "energy_meV_per_magnetic_atom": 0}, {"order": "spins opposed in all of the Fe–Fe pairs at 4.91 Å, none at 4.93 Å and all at 5.03 Å", "energy_meV_per_magnetic_atom": 8.4}]}, "structure": {"cell": {"a": 8.539, "b": 8.775, "c": 14.707}, "sites": [["La", "8f", 0.25, 0.25, 0.25], ["La", "8h", 0, 0.2442, 0], ["Fe", "8i", 0, 0, 0.335], ["Ge", "8i", 0, 0, 0.1732], ["Ge", "16n", 0.2393, 0, 0.4139]], "relaxed_in": "r²SCAN", "starting_structure": "a calculated one from the Alexandria database"}, "ground_state": {"method": "r²SCAN", "program": "dft", "energy_above_hull_meV_per_atom": 31}, "notes_on_the_results": {"notes": ["By their coarse meshes of k-points, the list's energies can be several meV off.", "Spins are opposed in all of the Fe–Fe pairs at 4.85 Å and in none at 4.95 Å. The spins form (011) layers 1.3 to 2.5 Å apart, two up and two down.", "This is the lowest state found from 11 collinear starts. The list's distances and energies, per Fe, are from rougher runs with fewer k-points, on the structure relaxed from parallel spins. With the two compared states relaxed and with the full k-points, this state lies 23 meV per Fe below parallel spins. The list leaves out further states, from +9.0 up."]}}